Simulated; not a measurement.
{"formula": "YPtSn4", "space_group": "Cmcm", "property": "orbital make-up of the electronic states", "method": {"name": "r²SCAN, with Löwdin's projections of the states", "program": "our DFT code", "known_error": "In our tests on 61 crystals, our DFT code and VASP agreed within 0.05 eV on a centre and 1 point on a share nine times in ten, but another choice of orbitals often changes a share by 10 to 60% of itself, and typically moves a centre by 0.1 eV, or by 0.3 for an early metal's d and 0.7 for a metal's p."}, "notes": ["Our DFT code projects the states on free atoms' orbitals, made orthogonal by Löwdin's method, and our own script averages over energy, so counts and shares are approximate.", "A shell's centre is the mean energy of the middle 80% of its filled states, over all its element's atoms, and its marks are the means around their 10% and 90% points. Its count includes its share of the bonds, so a formally empty shell has one too.", "Energies are from the Fermi level, and states are counted down to −12 eV, or −17 for Y 4d, Sn 5s and Sn 5p. A shell may have gaps between its marks, so its centre is a mean and needn't be a level. Weight in a distant band can pull a mark far out, and the centre too.", "Densities of states are of both spins, and are converged to about 5%, except beside narrow peaks and in dips. Those at the Fermi level are averaged over about 0.1 eV, so beside a steep edge they take in its tail.", "The rest of the states lies in shells that aren't named, such as most elements' outer s, or in no orbital, as between the atoms. Most metals' empty p shells aren't projected on, so their neighbours' counts and shares take in part of that weight.", "The d shell of Y is wide enough to take in part of the neighbours' states, so its weight in the filled states and at the Fermi level can be too high.", "These states are calculated without spin–orbit coupling, which would split Pt 5d and Sn 5p.", "The remaining notes are on the crystal's structure and ground state.", "r²SCAN puts grey tin, the reference for Sn, about 0.1 eV per atom too far below white tin, the metal (against the real difference in Mehl et al., arXiv:2010.07168). So a metal's formation energy can be about 0.1 eV too high for each Sn atom, as our fit to measured intermetallics also finds, with a wide scatter. That changes its energy above the hull only where elemental Sn is a competing phase."], "values": {"filled_shells": {"Y 4d": {"electrons_per_atom": 2.1, "centre_eV": -2.62, "lower_mark_eV": -7.5, "upper_mark_eV": -0.4}, "Pt 5d": {"electrons_per_atom": 9.0, "centre_eV": -4.01, "lower_mark_eV": -5.7, "upper_mark_eV": -2.3}, "Sn 5s": {"electrons_per_atom": 1.5, "centre_eV": -7.42, "lower_mark_eV": -10.3, "upper_mark_eV": -2.1}, "Sn 5p": {"electrons_per_atom": 2.6, "centre_eV": -3.44, "lower_mark_eV": -7.9, "upper_mark_eV": -0.8}}, "states_at_the_fermi_level_per_eV_per_atom": 0.44, "mean_states_per_eV_per_atom_in_ranges_from_the_fermi_level": {"−1.5 to 0 eV": 0.41, "−0.3 to 0 eV": 0.42, "0 to 0.3 eV": 0.44, "0 to 1.5 eV": 0.52}, "shares_at_the_fermi_level_percent": {"Sn 5p": 50, "Y 4d": 22, "Sn 5s": 14, "Pt 5d": 9, "the rest": 5}, "states_at_the_fermi_level_per_eV_per_atom_of_its_element": {"Y 4d": 0.58, "Pt 5d": 0.23, "Sn 5s": 0.093, "Sn 5p": 0.33}}, "structure": {"cell": {"a": 4.341, "b": 21.301, "c": 6.409}, "sites": [["Y", "4c", 0, 0.4096, 0.25], ["Pt", "4c", 0, 0.6948, 0.25], ["Sn", "4a", 0, 0, 0], ["Sn", "4c", 0, 0.5698, 0.25], ["Sn", "8f", 0, 0.1925, 0.5127]], "relaxed_in": "r²SCAN", "starting_structure": "a calculated one from the Alexandria database"}, "ground_state": {"method": "r²SCAN", "program": "our DFT code", "energy_above_hull_meV_per_atom": 130, "magnetic_order": "none"}, "notes_on_the_results": {"notes": ["Within 1.5 eV of the Fermi level the density of states, per eV and atom and averaged over about 0.1 eV, is highest (0.87) at the upper end of that range. Within 1.5 eV of the Fermi level it is lowest (0.33) at −0.60 eV."]}, "run_times": {"this_property": ["Our DFT code, r²SCAN single point with density of states (12 atoms, 384 k-points, 2,560-point k-mesh for the density of states): 3.0 min on 16 vCPUs (Intel Xeon)."]}}